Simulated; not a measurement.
{"series": "Sc(cyclo[C(CH2)CHCHCHCH])(MeCp)2* (MeCp is methylcyclopentadienyl, C6H7), on the clean faces of conductors", "what_changes": "the face", "about": "These values are gathered from the members' own records, and the series may have further members that aren't given here. A pair of members is compared in the methods that have both. The methods disagree on it if two put it in opposite orders, each by more than any stated margin, and it's otherwise too close to tell if one is within that margin. Signs are counted likewise. A percentage is null where the mean size is within the margin. Agreement between methods doesn't show that they're right.", "quantities": [{"quantity": "the energy of Sc(solid) + 18 CH4(g) → Sc(cyclo[C(CH2)CHCHCHCH])(MeCp)2* + 26 H2(g), in eV", "methods_and_checks": ["Plane-wave PAW DFT. rev-vdW-DF2 made the structures and vibrations, from starts that learned potentials proposed, and r²SCAN+rVV10, optB88-vdW and RPBE are single points on those structures. optB88-vdW is close kin to rev-vdW-DF2, so their agreement shows little, and RPBE has no dispersion, so it binds large fragments too weakly. A star marks what is adsorbed. Each fragment is alone in its cell on a clean face, where a film that grows is crowded and rough. Energies are electronic, with no zero-point energy unless they say so. Against 9 binding energies of H, O and small molecules on Ru, Rh and Ir, derived from measurements, the mean absolute error was 0.33 eV (29% of the mean size) in rev-vdW-DF2, 0.49 (43%) in r²SCAN+rVV10, 0.33 (29%) in optB88-vdW and 0.29 (25%) in RPBE. In rev-vdW-DF2, all of them were too strong. RPBE's error is mostly that of NH₃ and two alkanes, which it binds too weakly or not at all. In rev-vdW-DF2, 7 differences between them of over 0.2 eV (0.61 on average) were 25% off, and 100% had the right sign. So rev-vdW-DF2 missed our pass mark (0.2 eV and 25%, with differences under 50% off and 85% right in sign). Trends between faces are barely tested. No measured case had a halogen, a precursor or a large ligand, or was on Mo or a compound. In all 26 whole reactions that were checked against tabulated enthalpies (of metal halides, carbonyls and RuO₄), all four methods put the way from the gaseous precursor to the film too far uphill, by a mean 1.6 to 1.9 eV a molecule (47% to 57% of the mean size). Their spread doesn't show this error, and how it's shared among the steps is unknown."], "members": [{"member": "Al₃Sc(111)", "note": "It is 0.13 eV higher in rev-vdW-DF2 in the lowest pose found with no bond past the usual limit. It has a ring that lies on the slab, and holds its Sc by only one carbon, so it's well on the way to splitting.", "rev-vdW-DF2": 14.65, "r²SCAN+rVV10": 16.97, "optB88-vdW": 14.43, "RPBE": 20.07}, {"member": "ScSi(010)", "note": "It has a ring that lies on the slab, and holds its Sc by only one carbon, so it's well on the way to splitting.", "rev-vdW-DF2": 13.54, "r²SCAN+rVV10": 15.68, "optB88-vdW": 13.17, "RPBE": 18.94}], "agreement": {"margin": 0.05, "all methods but RPBE": {"on_each_member's_sign": {"agree": 2, "disagree": 0}, "on_each_pair's_order": {"agree": 1, "disagree": 0}}, "all methods": {"on_each_member's_sign": {"agree": 2, "disagree": 0}, "on_each_pair's_order": {"agree": 1, "disagree": 0}}, "r²SCAN+rVV10 against rev-vdW-DF2": {"on_each_member's_sign": {"agree": 2, "disagree": 0}, "on_each_pair's_order": {"agree": 1, "disagree": 0}, "mean_difference": 2.23, "mean_absolute_difference_as_percent_of_the_mean_size": 15.8, "mean_absolute_difference_in_changes_between_members_as_percent_of_their_mean_size": 16.2}, "optB88-vdW against rev-vdW-DF2": {"on_each_member's_sign": {"agree": 2, "disagree": 0}, "on_each_pair's_order": {"agree": 1, "disagree": 0}, "mean_difference": -0.295, "mean_absolute_difference_as_percent_of_the_mean_size": 2.1, "mean_absolute_difference_in_changes_between_members_as_percent_of_their_mean_size": 13.5}, "RPBE against rev-vdW-DF2": {"on_each_member's_sign": {"agree": 2, "disagree": 0}, "on_each_pair's_order": {"agree": 1, "disagree": 0}, "mean_difference": 5.41, "mean_absolute_difference_as_percent_of_the_mean_size": 38.4, "mean_absolute_difference_in_changes_between_members_as_percent_of_their_mean_size": 1.8}}}]}